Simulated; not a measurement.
{"formula": "RbKGeSe3", "space_group": "P-1", "property": "effective masses", "method": {"name": "r²SCAN+rVV10 without spin–orbit coupling or phonons, as the bare bands' conductivity masses, averaged over each edge's carriers at 300 K", "program": "The DFT code and BoltzTraP2 26.3.1", "known_error": "In our tests against HSE06 with spin–orbit coupling, r²SCAN's mean masses were 8% off for the electrons of 12 semiconductors and 13% off for the holes of nine, which were mostly too light."}, "notes": ["A carrier's mass is the harmonic mean over directions.", "The distance to the next band is the least at one k-point, among the states within 0.1 eV of the edge.", "Coordinates of k are in the reciprocal axes of the conventional cell.", "The remaining notes are on the crystal's structure and ground state.", "The gap in r²SCAN+rVV10 is typically 20 to 30% too narrow, by our tests."], "caution": "Some of these results are doubtful; see the notes after them.", "values": {"electron_mass_mₑ": 1.2, "electron_masses_by_direction_mₑ": {"at 10° from c": 0.68, "at 13° from the normal to the bc plane": 1.5, "at 10° from b": 2.3}, "electron_density_of_states_mass_mₑ": 1.3, "effective_density_of_conduction_states_at_300_K_per_cm3": 3.9e+19, "conduction_bottom_at": "zone-boundary point k = (0, 0.5, 0)", "distance_to_the_next_conduction_band_eV": 0.67, "hole_mass_mₑ": 2.6, "hole_masses_by_direction_mₑ": {"at 5° from a": 1.1, "at 5° from the normal to the ab plane": 5.6, "at 6° from the normal to the ac plane": 14}, "hole_density_of_states_mass_mₑ": 6.0, "effective_density_of_valence_states_at_300_K_per_cm3": 3.7e+20, "valence_top_at": "Γ", "distance_to_the_next_valence_band_eV": 0.0}, "structure": {"cell": {"a": 6.984, "b": 7.836, "c": 8.643, "alpha": 87.66, "beta": 70.26, "gamma": 61.37}, "sites": [["Rb", "2i", 0.1123, 0.0521, 0.1834], ["K", "2i", 0.2895, 0.3008, 0.6258], ["Ge", "2i", 0.4254, 0.4402, 0.1895], ["Se", "2i", 0.1943, 0.6784, 0.4189], ["Se", "2i", 0.2425, 0.5247, -0.0202], ["Se", "2i", 0.4494, 0.8822, 0.7694]], "relaxed_in": "r²SCAN+rVV10", "starting_structure": "a calculated one from the Open Quantum Materials Database"}, "ground_state": {"method": "r²SCAN+rVV10", "program": "dft", "energy_above_hull_meV_per_atom": 0, "magnetic_order": "none"}, "notes_on_the_results": {"notes": ["HSE06 puts the valence top at zone-boundary point k = (0, 0.5, −0.5), so the holes' masses may differ from these."]}, "run_times": {"this_property": ["r²SCAN+rVV10 single point with band energies, 5 runs (12 atoms, 36 k-points): from 14 s (bands at 74 k-points) to 22 s (bands at 320 k-points) on 16 vCPUs (AMD EPYC), summing to 88 s.", "r²SCAN+rVV10 single point with band energies (12 atoms, 36 k-points, bands at 1 k-point): 14 s on 4 vCPUs (Intel Xeon).", "BoltzTraP2, band interpolation and Boltzmann transport (12 atoms, 8 bands, 590 irreducible k-points): 10 s on 4 vCPUs (AMD EPYC).", "Together these used 25 vCPU-minutes."]}}